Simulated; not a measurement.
{"formula": "Y6AsP2Te3", "space_group": "C2/m", "property": "relaxed structure and formation energy", "method": {"name": "r²SCAN+rVV10", "program": "dft"}, "notes": ["A learned potential took the relaxation's first steps, and DFT finished it. No distortion of lower symmetry was looked for, except any that an order of spins or orbitals brings, so the crystal may be unstable against one.", "The values with spin–orbit coupling rest on a further run, with no atom moved. All the others leave it out.", "The hull is built from a list of measured and predicted phases of these elements, in the same method. Most of those were relaxed by a learned potential and then loosely by DFT, which in a few left the potential's cell as it was.", "In our tests the cohesive energies of 22 transition metals missed by 0.4 eV per atom on average, and a compound carries its elements' errors in proportion.", "The states at the Fermi level are averaged over about 0.1 eV.", "A label such as Y1 counts that element's sites, in the structure's order.", "Our list of phases has no other structure of this formula, so none was compared."], "values": {"formation_energy_eV_per_atom": -1.806, "energy_above_hull_meV_per_atom": 15, "cohesive_energy_eV_per_atom": 5.45, "band_gap_eV": 0.0, "states_at_fermi_level_per_eV_per_atom": 0.38, "unenhanced_sommerfeld_coefficient_mJ_per_K2_per_mol_of_atoms": 0.89, "density_g_per_cm3": 5.6, "volume_Å3_per_atom": 26.01, "magnetic_order": "none", "formation_energy_with_spin_orbit_eV_per_atom": -1.801, "band_gap_with_spin_orbit_eV": 0.0, "states_at_fermi_level_with_spin_orbit_per_eV_per_atom": 0.38, "dimensions_of_bonding": 3, "is_polar": false, "nearest_neighbours_Å": {"Y–P": 2.8, "Y–As": 2.85, "Y–Te": 3.1}, "neighbours": {"Y1": "2 P at 2.80 Å, 1 As at 2.85 Å and 3 Te (1 at 3.10 and 2 at 3.13 Å) [YP₂AsTe₃ octahedron, angles 82 to 95°]", "Y2": "2 P at 2.80 Å, 1 As at 2.85 Å and 3 Te (1 at 3.10 and 2 at 3.14 Å) [YP₂AsTe₃ octahedron, angles 82 to 95°]", "As": "6 Y at 2.85 Å", "P": "6 Y at 2.80 Å", "Te1": "6 Y (2 at 3.10 and 4 at 3.14 Å)", "Te2": "6 Y (2 at 3.10, 2 at 3.13 and 2 at 3.14 Å)"}, "shortest_distances_of_other_pairs_Å": {"Y–Y": 3.77}, "lowest_mixture_of_other_formulas": [{"formula": "Y2PTe", "space_group": "P6_3/mmc", "share_of_atoms": 0.667, "formation_energy_eV_per_atom": -1.838, "structure_is_by_analogy": true}, {"formula": "Y2AsTe", "space_group": "P6_3/mmc", "share_of_atoms": 0.333, "formation_energy_eV_per_atom": -1.787, "structure_is_by_analogy": true}], "energy_above_that_mixture_meV_per_atom": 15}, "structure": {"cell": {"a": 7.163, "b": 12.401, "c": 7.423, "beta": 108.79}, "sites": [["Y", "4i", 0.2683, 0, 0.7877], ["Y", "8j", 0.241, 0.1695, 0.2133], ["As", "2a", 0, 0, 0], ["P", "4g", 0, 0.3331, 0], ["Te", "2d", 0, 0.5, 0.5], ["Te", "4h", 0, 0.165, 0.5]], "relaxed_in": "r²SCAN+rVV10", "before_relaxation": {"source": "a calculated one from the Alexandria database", "space_group": "C2/m", "cell": {"a": 7.194, "b": 12.452, "c": 7.47, "beta": 108.75}, "sites": [["Y", "4i", 0.2694, 0, 0.7887], ["Y", "8j", 0.2409, 0.1699, 0.2126], ["As", "2a", 0, 0, 0], ["P", "4g", 0, 0.3331, 0], ["Te", "2d", 0, 0.5, 0.5], ["Te", "4h", 0, 0.1647, 0.5]]}}, "notes_on_the_results": {"notes": ["Through its 1 As, 2 P and 3 Te, each Y shares edges with 12 Y, and corners with 6 Y (Y–P/As/Te–Y 178 to 180°).", "The formation energy is relative to hcp Y (ferromagnetic in r²SCAN+rVV10, unlike the real metal; the moments lower that metal by about 40 meV per Y atom), grey As, black P (measured enthalpies usually start from red P or else from white P, which lies higher) and trigonal Te.", "No lower state came from starting with parallel spins."], "on_the_method": {"known_error": "On compounds with a large volume per atom in our tests, it missed measured formation enthalpies by 0.06 eV per atom and volumes by 1.7% on average. Its competing phases and elements may have used any of our builds. Put on one zero, their energies agreed within 0.13 meV per atom in nine of ten, but about one magnetic run in fifty ended in another state."}}, "run_times": {"relaxation_and_ground_state": ["The learned potential PET-MAD, first guess at the structure, which DFT may not use (12 atoms): 19 s on 4 vCPUs (AMD EPYC).", "r²SCAN+rVV10 single point, 2 runs (12 atoms): 15 s (96 k-points, light settings) and 23 s (30 k-points, spin-polarised) on 4 vCPUs (AMD EPYC).", "r²SCAN+rVV10 single point, 3 runs (12 atoms): from 9 s (96 k-points, spin-polarised, light settings) to 15 s (288 k-points) on 16 vCPUs (AMD EPYC), summing to 35 s.", "r²SCAN+rVV10 relaxation (12 atoms, 5×5×5 k-mesh, 5 steps): 18 s on 16 vCPUs (AMD EPYC).", "r²SCAN+rVV10 single point with band energies (12 atoms, 160 k-points, bands at 241 k-points): 27 s on 16 vCPUs (AMD EPYC).", "r²SCAN+rVV10 single point with density of states (12 atoms, 63 k-points, 504-point k-mesh for the density of states): 12 s on 16 vCPUs (AMD EPYC).", "r²SCAN+rVV10+SOC single point with density of states (12 atoms, 63 k-points, 504-point k-mesh for the density of states): 31 s on 16 vCPUs (AMD EPYC).", "Together these used 37 vCPU-minutes."]}}